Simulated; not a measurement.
{"what": "Modifying a surface, as before an etch: NH₂ replaced by F, on AlN(10-10), with one NH₂ on each top Al and one H on each top N", "coverage": "2 exchanges in the cell, which is 2.2 per nm², or 1/3 for each (1×1) cell of the unreconstructed face", "series": "The coverage changes, through 1, 2, 4 and 6 in the cell.", "method": "Plane-wave PAW DFT in our DFT code, with a smooth cutoff centred on 570 eV, a Γ-centred 2×2 mesh, a dipole correction, and Gaussian smearing of 0.02 eV, extrapolated to zero. Slabs and gases were relaxed in r²SCAN+rVV10. RPBE, rev-vdW-DF2 and HSE06 are single points on the r²SCAN+rVV10 structures and lattice, and of those only rev-vdW-DF2 has dispersion. The cell keeps the untreated lattice, so a modified layer can be strained. Energies have no zero-point, thermal or spin–orbit terms, and none is a barrier. Each slab's energy had a search for lower electronic states, spin-polarised ones included (a lighter one in HSE06). Each gas is the lowest of a few shapes, in each functional's own lowest spin, which needn't be the measured ground state.", "starting_surface": "Al₄₈H₃₆N₆₀, over 92.6 Å². The slab was cut from the bulk crystal, with 4 bilayers and the same ending on its back. That and the lowest 2 bilayers are held. The best arrangements from annealing with the learned potential PET-MAD-S were at most 0.01 eV lower in DFT.", "search": "Basin hopping with short anneals, on the learned potentials PET-MAD-XS and PET-MAD-S (1.6), which have no spin, tried 5,525 structures, with the added atoms on the surface, in its bonds and beneath it. The lowest structures on like materials and with other added elements were also tried here, first on a learned potential. The surface's own atoms could move, but none was added or lost beyond the exchange, which fixes only the net composition. A structure didn't count if a molecule had come off (but for a hydride that hydrogen bonds hold), if two like added atoms had bonded, if one lay among the held atoms, or if it stood over 6 Å above the starting top. DFT calculated 16 of them and relaxed 8, with PET-MAD-S choosing the optimiser's steps. The lowest in this cell needn't be the real surface's form, nor one that it can reach.", "known_errors": "This surface's values haven't been checked against measurements. On elemental metals, r²SCAN+rVV10 overbound 14 measured adatoms by a mean 12% of their bonds (0.41 eV), and RPBE erred by 5%. Against nine measured enthalpies of reactions among main-group gases, the bare electronic energies were off by a mean 2% (0.16 eV) in r²SCAN+rVV10, 8% in RPBE, 5% in rev-vdW-DF2 and 2% in HSE06. Against four of tungsten's fluorides, which also lack spin–orbit coupling, r²SCAN+rVV10 overbound by a mean 7% (0.9 eV). Removal energies haven't been checked against measurements, and aren't etch rates. They can jump by several eV between coverages, with how well the hole heals. Of about 1,600 whose remaining atoms another calculation also reached, a fifth were over 10% lower with the rest in its lowest known form. RPBE's removal energies can be far below the others'. In one test each on Si, TiN and HfO₂, relaxing the slabs in RPBE at its own volume raised them by 1, 5 and 19% (up to 0.65 eV), which closed under a fifth of that difference. A second search, twice as hard and from another seed, ended over 0.05 eV a cell above or below the first in 3 of 78 plain overlayers, and in 33 of 76 rebuilt layers. Those 33 differed by a median 3% of the mean reaction energy (0.04 eV), and four by over 10%. On the same structures and one k-point, VASP differed from our DFT code by a mean 0.7% in both 173 reaction energies (0.01 eV) and 100 removal energies (0.03 eV).", "lowest_structure_in_r²SCAN+rVV10": "The added atoms lie on the surface, and break none of its back bonds.", "reaction_energies_eV (negative is downhill)": [{"reaction": "NH₂(surface) + HF(g) → F(surface) + NH₃(g)", "mean_from_the_starting_surface": {"r²SCAN+rVV10": -1.45, "RPBE": -1.56, "rev-vdW-DF2": -1.38, "HSE06": -1.48}, "methods_on_its_sign": "they agree", "mean_from_1_to_2_in_the_cell": {"r²SCAN+rVV10": -1.46, "RPBE": -1.57, "rev-vdW-DF2": -1.4, "HSE06": -1.49}}, {"reaction": "NH₂(surface) + 1/2 F₂(g) → F(surface) + 1/2 N₂(g) + H₂(g)", "mean_from_the_starting_surface": {"r²SCAN+rVV10": -3.27, "RPBE": -3.46, "rev-vdW-DF2": -3.25, "HSE06": -3.28}, "methods_on_its_sign": "they agree"}], "the_modified_layer": {"about": "All in r²SCAN+rVV10, as means over each group. For the surface's own atoms, two numbers are the values before and after the modification. Bonds are judged by distance. A back bond joins two of the starting surface's atoms, other than H and terminal groups, and counts as broken once it's 25% longer or another atom has gone into it. ICOHP (more negative for a stronger covalent bond, and not a bond energy) and the bond order ICOBI come from our DFT code's own, still provisional projection, and compare only between bonds of the same elements. Bader's charges are left out where their basins are in doubt. Löwdin's depend on the projection, and show only trends.", "added_atoms": [{"atoms": "2 F, bonded to 1 Al", "height_over_those_Å": 1.6, "Bader_charge_e": -0.9, "Löwdin_charge_e": -0.55, "F–Al": {"length_Å": 1.689, "ICOHP_eV": -7.38, "ICOBI": 0.58}}], "lowest_and_highest_added_atom_over_the_starting_top_Å": [-0.95, -0.94], "mean_distance_to_the_nearest_like_added_atom_Å": {"F": 5.86}, "the_surface's_atoms": [{"atoms": "2 Al, bonded to 1 F of the added atoms", "rise_Å": -0.06, "Bader_charge_e": [2.51, 2.53], "change_of_Löwdin_charge_e": 0.12, "back_bonds_an_atom": {"before": 3.0, "kept": 3.0}, "kept_back_bonds": {"to": "N", "length_Å": [1.898, 1.877], "ICOHP_eV": [-5.41, -5.6], "ICOBI": [0.581, 0.595]}}], "broken_back_bonds_in_the_cell": 0}, "levels_eV": {"about": "The edges are the highest filled and lowest empty levels on the mesh, from the vacuum over the top face. The whole slab's are often states of its untreated back, so the upper half's take only levels with a third or more of their weight above about the starting slab's middle, and can jump by 1 eV or more as a level crosses that share. They are a thin slab's, which may be surface states, and aren't the bulk's ionisation energy or electron affinity.", "edges": {"r²SCAN+rVV10": {"before": {"whole_slab": [-5.29, -1.14], "upper_half": [-5.29, -1.14]}, "after": {"whole_slab": [-5.84, -1.68], "upper_half": [-5.84, -1.31]}}, "HSE06": {"before": {"whole_slab": [-5.93, -1.02], "upper_half": [-5.93, -1.02]}, "after": {"whole_slab": [-6.51, -1.6], "upper_half": [-6.51, -1.21]}}}, "rise_of_the_vacuum_level_over_the_held_atoms'_potential": {"r²SCAN+rVV10": 0.6, "RPBE": 0.58, "rev-vdW-DF2": 0.58, "HSE06": 0.62}}, "other_structures": {"others_that_r²SCAN+rVV10_relaxed_to_within_0.01_to_0.2_eV_a_cell": 2, "some_with_other_sites_or_bonds (which needn't be the next lowest)": [{"r²SCAN+rVV10_energy_above_this_one_eV_a_cell": 1.29, "added_atoms": "2 F bonded to 1 Al. Broken bonds of the surface's own: 2. New ones: 2."}]}, "structure": {"about": "Relaxed in r²SCAN+rVV10, in Cartesian Å, and without its 96 deepest atoms.", "cell": [[10.556, 0.0, 0.0], [-4.685, 8.773, 0.0], [0.0, 0.0, 34.0]], "added": ["F 5.92 5.37 15.09", "F 0.51 2.45 15.08"], "others": ["H 0.33 8.54 16.04", "H 7.76 1.09 16.01", "H -2.60 6.37 15.83", "H 2.52 3.45 15.82", "H 3.98 4.23 15.81", "H -1.04 6.92 15.78", "H 9.33 1.33 15.63", "H 1.89 8.29 15.63", "N 0.94 8.27 15.28", "N 8.45 0.98 15.27", "N 3.28 3.77 15.23", "N -1.85 6.67 15.23", "H 1.50 0.51 14.40", "H 6.96 3.45 14.39", "H 1.84 6.36 14.38", "H 4.59 7.86 14.38", "H -0.91 4.96 14.35", "H 4.18 2.06 14.35", "Al 0.61 8.76 13.56", "Al 8.04 1.45 13.56", "Al 2.95 4.36 13.55", "Al -2.13 7.28 13.55", "Al 5.68 5.84 13.49", "Al 0.21 2.92 13.49", "N 4.80 7.50 13.44", "N 1.66 0.19 13.44", "N 7.12 3.13 13.44", "N 2.05 6.04 13.43", "N -0.68 4.57 13.43", "N 4.39 1.65 13.42", "N 6.93 0.22 12.62", "N -0.50 7.53 12.62", "N -0.89 1.67 12.61", "N 4.58 4.60 12.61", "N -3.24 6.06 12.60", "N 1.85 3.14 12.60", "Al 3.12 7.33 12.59", "Al 0.38 5.87 12.59", "Al 10.55 0.02 12.59", "Al 5.46 2.94 12.58", "Al -2.35 4.41 12.58", "Al 2.73 1.48 12.58"]}, "run_times": ["r²SCAN+rVV10 relaxation of the starting surface in our DFT code, with other functionals' single points (144 atoms): 499 s on 16 vCPUs (AMD EPYC).", "r²SCAN+rVV10 relaxations of a gas in our DFT code, with other functionals' single points, 5 runs (2 to 4 atoms): 29 to 1,851 s each on 8 vCPUs (AMD EPYC).", "relaxations with the treatment undone, on the learned potential PET-MAD-S (1.6): 604 s on 16 vCPUs (AMD EPYC).", "HSE06 single points in our DFT code, from r²SCAN+rVV10's states, 2 runs (140 to 144 atoms): 369 to 426 s each on 32 vCPUs (Intel Xeon).", "basin hopping on the learned potentials PET-MAD-XS and PET-MAD-S (1.6), 2 runs (140 atoms): 1,720 to 1,768 s each on 16 vCPUs (AMD EPYC, Intel Xeon).", "r²SCAN+rVV10 relaxations of a coverage's candidates in our DFT code, with other functionals' single points (140 atoms): 1,289 s on 16 vCPUs (AMD EPYC).", "relaxations with a learned potential, and not DFT, 3 runs (140 atoms): 1 s each on one shared H100.", "a look for atoms to remove, on the learned potential PET-MAD-S (1.6): 1 s on 16 vCPUs (AMD EPYC)."]}